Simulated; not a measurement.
{"formula": "KAg3S2", "space_group": "Fd-3m", "property": "effective masses", "method": {"name": "r²SCAN without spin–orbit coupling or phonons, as the bare bands' conductivity masses, averaged over each edge's carriers at 300 K", "program": "The DFT code and BoltzTraP2 26.3.1", "known_error": "In our tests against HSE06 with spin–orbit coupling, r²SCAN's mean masses were 8% off for the electrons of 12 semiconductors and 13% off for the holes of nine, which were mostly too light."}, "notes": ["The distance to the next band is the least at one k-point, among the states within 0.1 eV of the edge.", "Spin–orbit coupling splits a degenerate valence top, and in our tests on nine cubic crystals made the holes' density-of-states mass 1.8 times lighter.", "The remaining notes are on the crystal's structure and ground state.", "r²SCAN puts Cu's and Ag's filled d levels too high, so such a compound's gap is typically 0.6 to 1.1 eV too narrow, and can close."], "values": {"electron_mass_mₑ": 0.3, "electron_density_of_states_mass_mₑ": 0.29, "effective_density_of_conduction_states_at_300_K_per_cm3": 4e+18, "conduction_bottom_at": "Γ", "distance_to_the_next_conduction_band_eV": 0.85, "hole_mass_mₑ": 1.8, "hole_density_of_states_mass_mₑ": 3.0, "effective_density_of_valence_states_at_300_K_per_cm3": 1.3e+20, "valence_top_at": "Γ", "distance_to_the_next_valence_band_eV": 0.0}, "structure": {"origin_choice": 2, "cell": {"a": 13.109}, "sites": [["K", "16c", 0, 0, 0], ["Ag", "48f", 0.4634, 0.125, 0.125], ["S", "32e", 0.2448, 0.2448, 0.2448]], "relaxed_in": "r²SCAN", "starting_structure": "a calculated one from the Materials Project"}, "ground_state": {"method": "r²SCAN", "program": "dft", "energy_above_hull_meV_per_atom": 17, "magnetic_order": "none"}, "notes_on_the_results": {"notes": ["Two bands meet at the valence top, to within 5 meV."]}, "run_times": {"this_property": ["r²SCAN single point with band energies, 2 runs (24 atoms, 16 k-points): 19 s (bands at 10 k-points) and 19 s (bands at 14 k-points) on 4 vCPUs (AMD EPYC).", "r²SCAN single point with band energies, 4 runs (24 atoms, 16 k-points): from 21 s (bands at 57 k-points) to 57 s (bands at 320 k-points) on 16 vCPUs (AMD EPYC), summing to 2.6 min.", "BoltzTraP2, band interpolation and Boltzmann transport (24 atoms, 6 bands, 144 irreducible k-points): 8 s on 4 vCPUs (AMD EPYC).", "Together these used 44 vCPU-minutes."]}}